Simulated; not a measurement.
{"formula": "Ca2TiSiO6", "space_group": "Fm-3m", "property": "quasiparticle band gap", "method": {"name": "G₀W₀ from r²SCAN with the DFT code's correction for the incomplete basis, without phonons or spin–orbit coupling", "program": "The DFT code, with the basis correction from", "known_error": "In our tests on 28 compounds of Ti, V or Cr, G₀W₀ from r²SCAN with the basis correction and the self-energy's diagonal alone missed 9 measured band gaps by 0.3 eV on average (by 6% in the median) and by 0.9 at worst, and was too wide in 7 and too narrow in 2. It lay from 0.27 eV below to 2.61 eV above the 19 measured optical gaps, which excitons can lower, and differed from them by 32% in the median. Spin–orbit coupling was included in 24 of those tests."}, "notes": ["Excitons absorb light below this gap: by some tens of meV in a covalent semiconductor, by up to several tenths of an eV in an oxide, and by 1 to 4 eV where molecular ions or separate groups, such as NO₂⁻ or VO₄³⁻, hold them.", "The remaining notes are on the crystal's structure and ground state.", "The measured crystal that matches it was made under high pressure, and may be only metastable at normal pressure."], "values": {"band_gap_eV": 4.51, "gap_type": "direct", "valence_top_at": "Γ", "conduction_bottom_at": "Γ", "least_direct_gap_eV": 4.51, "numerical_error_eV": 0.25, "quasiparticle_weight_at_valence_top": 0.76, "quasiparticle_weight_at_conduction_bottom": 0.75, "gap_between_the_same_states_in_r²SCAN_eV": 2.88, "gap_between_the_same_states_with_bare_exchange_eV": 15.4}, "structure": {"cell": {"a": 7.413}, "sites": [["Ca", "8c", 0.25, 0.25, 0.25], ["Ti", "4a", 0, 0, 0], ["Si", "4b", 0.5, 0.5, 0.5], ["O", "24e", 0.2605, 0, 0]], "relaxed_in": "r²SCAN", "starting_structure": "a measured one from the Crystallography Open Database"}, "ground_state": {"method": "r²SCAN", "program": "dft", "energy_above_hull_meV_per_atom": 82, "band_gap_eV": 2.88, "magnetic_order": "none"}, "notes_on_the_results": {"notes": ["On 64 k-points, with the screening and the empty bands cut off at 100 eV, G₀W₀'s gap is an unconverged 4.52 eV between the final edge states. Extrapolating the mesh, from 27 and 64 points, changes that by +0.02 eV. The DFT code's own correction for the incomplete basis, taken from two further runs on that finer mesh, one without it and one with it and with the program's own choice of bands and screening cutoff, changes it by −0.03 eV. The numerical error is about ±0.25 eV, mostly from the basis. The basis's share of that error isn't measured for this crystal, but is taken as 40% of the correction, and at least 0.25 eV.", "The compact d levels of Ti converge very slowly with the basis in GW, so where they form a band edge, the gap rests on the DFT code's correction for that basis, and may be off by a few tenths of an eV. Its accuracy isn't established for Ti, where the error may be larger.", "As is usual, this G₀W₀ takes only the self-energy's diagonal, and linearises the quasiparticle equation. The weights Z are from the runs without the basis correction.", "The DFT code gives the quasiparticle levels and their correction for the basis, and our own scripts extrapolate them in k-points and interpolate them onto a denser mesh of k-points."]}, "run_times": {"this_property": ["G₀W₀@r²SCAN quasiparticle energies with their ground state, 2 runs (10 atoms, 267 bands, 100 eV screening cutoff): 9 s (3×3×3 k-mesh) and 15 s (4×4×4 k-mesh) on 4 vCPUs (AMD EPYC).", "r²SCAN single point with band energies (10 atoms, 5×5×5 k-mesh, bands at 3 k-points): 6 s on 4 vCPUs (AMD EPYC).", "G₀W₀@r²SCAN quasiparticle energies without the basis correction, with their ground state (10 atoms, 4×4×4 k-mesh, 267 bands, 100 eV screening cutoff): 14 s on 4 vCPUs (Intel Xeon).", "G₀W₀@r²SCAN quasiparticle energies with the basis correction, with their ground state (10 atoms, 4×4×4 k-mesh, 194 bands, 101 eV screening cutoff): 14 s on 4 vCPUs (Intel Xeon).", "Together these used 3.9 vCPU-minutes."]}}